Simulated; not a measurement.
{"formula": "Cs2AgVS4", "space_group": "Fddd", "property": "the gap in a hybrid that is tuned to an exact condition in this crystal", "method": {"name": "an optimally tuned hybrid, starting from the crystal as relaxed in r²SCAN+rVV10", "program": "Our DFT code; Quantum ESPRESSO 7.5 and the patched development version 8.0dev_s227 for the tuning; Wannier90 4.0.3", "run_in": "an optimally tuned hybrid with spin–orbit coupling", "in_general": "It is a PBE-based variant of Wing et al.'s hybrid (arXiv:2012.03278). Exact exchange has a share 1/ε∞ at long range. At short range it is tuned until removing an electron from a valence Wannier function costs its level's depth. Elements beyond Ni bring spin–orbit coupling. On 16 simple solids' measured cells, ours missed measured gaps by 0.13 eV on average, 0.4 at worst, allowing for omitted zero-point motion. Quantum ESPRESSO gives the energies, Wannier90 the function, pydefect the images' term and our DFT code the bands. Our own scripts find the share and the function's level and spread, and take spin–orbit coupling and off-mesh edges from a simpler hybrid.", "caveats": ["With r²SCAN's permittivity in place of a hybrid's, this version's gaps lay 0.1 eV under the published method's on average in 16 solids, and 0.3 eV under at most."]}, "notes": ["The crystal as relaxed in r²SCAN+rVV10 was calculated, with no atom moved, in a hybrid based on PBE whose share of exact exchange changes smoothly with the distance between electrons, from one value to another, and is half-way at 1.3 Å. That distance, set by a range parameter of 0.2 per bohr, is held fixed. Quantum ESPRESSO and Wannier90 tuned the share, and our DFT code gave the bands."], "caution": "Some of these results are doubtful; see the notes after them.", "values": {"band_gap_by_the_optimally_tuned_hybrid_in_eV": 3.24, "excess_of_the_least_direct_gap_over_the_band_gap_by_the_optimally_tuned_hybrid_in_eV": 0.21, "tuned_share_of_exact_exchange_at_short_range_in_%": 30.1, "spread_of_the_Wannier_function_that_it's_tuned_on_in_Å²": 7.65}, "structure": {"origin_choice": 2, "cell": {"a": 5.812, "b": 13.916, "c": 23.981}, "sites": [["Cs", "16g", 0.125, 0.125, 0.4448], ["Ag", "8a", 0.125, 0.125, 0.125], ["V", "8b", 0.125, 0.125, 0.625], ["S", "32h", 0.0799, 0.2823, 0.9283]], "relaxed_in": "r²SCAN+rVV10", "starting_structure": "a measured one from the Crystallography Open Database"}, "notes_on_the_results": {"notes": ["At long range the share is 24.1%, the inverse of the electronic permittivity, which by perturbation theory in r²SCAN is 4.14, the mean of the principal values 3.62, 3.81 and 4.99.", "The share at short range was tuned on a Wannier function of the topmost isolated valence bands (3 per formula unit). Of the functions nearest to Ag, which make up 86% of the levels near the valence top, it had the highest mean level in a first trial. Its centre is 0.86 Å from Ag and 1.97 Å from S, and its spread is 7.65 Å². The functions were made from r²SCAN's bands, with a GGA's pseudopotentials, remade without their model core charges. The share is tuned on the valence bands above a separation of 0.5 eV, and with another choice of bands the share, and so the gap, may be appreciably different.", "In exact theory, taking an electron out of the highest filled level costs just that level's depth. A solid's bands are too spread out to show whether a hybrid obeys this, so it is asked of the function. In a cell of 48 atoms, with 0.44 eV added for the hole's periodic images, taking the electron out cost within 0.01 eV of the depth at a share of 30%, and 0.04 eV less than the depth at a share of 34%. A straight line through those gives the tuned share, 30.1%. An error of a tenth in the images' term would move that by 4.4 points.", "Band gap in the tuned hybrid, with spin–orbit coupling: 3.24 eV, indirect, from a point near k = (0.52, 0, 0.05) to a point near k = (0, 0.67, 0). The least direct gap is 3.45 eV, at a point near k = (0.52, 0, 0.05). Without the coupling the band gap is 3.25 eV. The change that the coupling makes was found on a coarser k-mesh. Here k is in the reciprocal axes of the conventional cell."], "on_the_method": {"caveats": ["The functions were made from r²SCAN's bands, with a GGA's pseudopotentials, remade without their model core charges. The share is tuned on the valence bands above a separation of 0.5 eV, and with another choice of bands the share, and so the gap, may be appreciably different."]}}, "run_times": {"this_calculation": ["Our DFT code, r²SCAN DFPT permittivity and Born charges with their ground state (16 atoms, 40 k-points, 40-point k-mesh for the density and further k-points of its own for the field's response): 18 s on 16 vCPUs (Intel Xeon).", "pydefect, image-charge correction: 2 s on 4 vCPUs (AMD EPYC).", "Our DFT code, PBE-based global hybrid single point with band energies, 2 runs (16 atoms): 3.7 min (15 k-points, bands at 5 k-points) and 4.6 min (24 k-points, bands at 1 k-point) on 16 vCPUs (Intel Xeon).", "Our DFT code, range-separated hybrid single point, 2 runs (16 atoms): 72 s (15 k-points) and 7.5 min (24 k-points) on 16 vCPUs (Intel Xeon).", "Our DFT code, r²SCAN+SOC single point with band energies (16 atoms, 20 k-points, with a search for the band edges over many further k-points): 19 s on 16 vCPUs (AMD EPYC).", "Our DFT code, PBE-based global hybrid+SOC single point with band energies (16 atoms, 15 k-points, bands at 2 k-points): 9.4 min on 32 vCPUs (Intel Xeon)."]}}